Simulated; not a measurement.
{"formula": "La3Pd4Al4", "space_group": "Immm", "property": "relaxed structure and formation energy", "method": {"name": "r²SCAN", "program": "dft", "known_error": "On alloys and other crystals with few anions or none in our tests, it missed measured formation enthalpies by 0.05 eV per atom and volumes by 1.5% on average."}, "notes": ["A learned potential took the relaxation's first steps, and DFT finished it. No distortion of lower symmetry was looked for, except any that an order of spins or orbitals brings, so the crystal may be unstable against one.", "The hull is built from a list of measured and predicted phases of these elements, in the same method. Most of those were relaxed by a learned potential and then loosely by DFT, which in a few left the potential's cell as it was.", "In our tests the cohesive energies of 22 transition metals missed by 0.4 eV per atom on average, and a compound carries its elements' errors in proportion.", "The states at the Fermi level are averaged over about 0.1 eV.", "A label such as La1 counts that element's sites, in the structure's order.", "The formation energy is relative to double hcp La, fcc Pd (ferromagnetic in r²SCAN, unlike the real metal; the moments lower it by about 10 meV per atom) and fcc Al.", "Our list of phases has no other structure of this formula, so none was compared."], "values": {"formation_energy_eV_per_atom": -0.876, "energy_above_hull_meV_per_atom": 0, "cohesive_energy_eV_per_atom": 4.74, "band_gap_eV": 0.0, "states_at_fermi_level_per_eV_per_atom": 0.44, "unenhanced_sommerfeld_coefficient_mJ_per_K2_per_mol_of_atoms": 1.03, "density_g_per_cm3": 6.94, "volume_Å3_per_atom": 20.68, "magnetic_order": "none", "dimensions_of_bonding": 3, "is_polar": false, "nearest_neighbours_Å": {"Pd–Al": 2.62, "La–Pd": 3.0}, "neighbours": {"La1": "6 Pd (4 at 3.00 and 2 at 3.15 Å) [octahedron]", "La2": "6 Pd (4 at 3.16 and 2 at 3.18 Å), 6 Al (2 at 3.22 and 4 at 3.25 Å) and 1 La at 3.42 Å", "Pd1": "2 Al at 2.70 Å (151° apart), 6 La (2 at 3.00 and 4 at 3.16 Å) and 1 Pd at 3.18 Å", "Pd2": "6 Al (4 at 2.62 and 2 at 2.69 Å) and 3 La (1 at 3.15 and 2 at 3.18 Å)", "Al": "4 Pd (2 at 2.62, 1 at 2.69 and 1 at 2.70 Å), 3 Al (1 at 2.85 and 2 at 3.03 Å) and 3 La (1 at 3.22 and 2 at 3.25 Å)"}, "lowest_mixture_of_other_formulas": [{"formula": "LaPdAl", "space_group": "Pnma", "share_of_atoms": 0.409, "formation_energy_eV_per_atom": -0.838, "structure_is_by_analogy": true}, {"formula": "La2Pd3Al2", "space_group": "Cmcm", "share_of_atoms": 0.318, "formation_energy_eV_per_atom": -0.88, "structure_is_from": "Alexandria"}, {"formula": "LaPd2Al3", "space_group": "P6/mmm", "share_of_atoms": 0.273, "formation_energy_eV_per_atom": -0.877, "structure_is_from": "the Materials Project"}], "energy_above_that_mixture_meV_per_atom": -13}, "structure": {"cell": {"a": 4.269, "b": 7.389, "c": 14.423}, "sites": [["La", "2a", 0, 0, 0], ["La", "4j", 0.5, 0, 0.3815], ["Pd", "4h", 0, 0.2154, 0.5], ["Pd", "4i", 0, 0, 0.2184], ["Al", "8l", 0, 0.3073, 0.3185]], "relaxed_in": "r²SCAN", "before_relaxation": {"source": "a calculated one from the Alexandria database", "space_group": "Immm", "cell": {"a": 4.312, "b": 7.365, "c": 14.446}, "sites": [["La", "2a", 0, 0, 0], ["La", "4j", 0.5, 0, 0.3808], ["Pd", "4h", 0, 0.213, 0.5], ["Pd", "4i", 0, 0, 0.2176], ["Al", "8l", 0, 0.3068, 0.3197]]}}, "notes_on_the_results": {"notes": ["The relaxed crystal is itself among the listed phases, one from Alexandria.", "No lower state came from starting with parallel or opposed spins."]}, "run_times": {"relaxation_and_ground_state": ["The learned potential PET-MAD, first guess at the structure, which DFT may not use (11 atoms): 15 s on 4 vCPUs (AMD EPYC).", "r²SCAN single point, 9 runs (11 atoms): from 13 s (135 k-points, light settings) to 2.2 min (135 k-points, spin-polarised, light settings) on 4 vCPUs (Intel Xeon), summing to 8.2 min.", "r²SCAN single point, 4 runs: from 17 s (11 atoms, 432 k-points) to 44 s (22 atoms, 120 k-points, spin-polarised, light settings) on 16 vCPUs (Intel Xeon), summing to 2.3 min.", "r²SCAN relaxation (11 atoms, 192 k-points, 7 steps): 28 s on 16 vCPUs (Intel Xeon).", "r²SCAN single point with band energies (11 atoms, 192 k-points, bands at 171 k-points): 12 s on 16 vCPUs (Intel Xeon).", "Together these used 81 vCPU-minutes."]}}